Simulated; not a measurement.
{"formula": "Al2AsP", "space_group": "P-4m2", "property": "point defect", "of": {"defect": "As on P's site"}, "method": {"name": "HSE06 supercell at one k-point, with the atoms held where r²SCAN left them after a search in PBEsol, and corrected for its size", "program": "VASP 6.6.1, with our DFT code for the band gap and the permittivities, and pydefect 0.10.1 for the correction"}, "notes": ["Charges from +2 to −2 were calculated, in a supercell of 48 atoms whose images lie 10.4 Å apart. There, at one mean-value k-point, away from Γ, VASP relaxed 16 defect structures with PBEsol, and then, with r²SCAN, the best at each charge that the defect held. A relaxation stops, often at its first step in the second functional, once it is predicted to gain under 4 meV more in the first or 8 meV in the second, and that gain is counted. One that runs out of steps may have up to 50 meV left. The size correction (after Kumagai and Oba) uses a static permittivity of 9.8 to 9.9 by axis.", "VASP then ran HSE06 on one of the defect's structures and on the perfect cell, with the atoms held. Those are the states that were stable in r²SCAN or might become so, and the hybrid hasn't tested any other charge. The valence-band top is the perfect cell's highest level, moved by r²SCAN's step from its k-point to the true top, and the gap of 1.9 eV is HSE06's by our DFT code.", "An electron that might trap itself beside it wasn't sought. Only the nearest neighbours are listed, so longer bonds may be left out.", "The remaining notes are on the crystal's structure and ground state.", "The gap in r²SCAN is typically 20 to 30% too narrow, by our tests."], "caution": "Some of these results are doubtful; see the notes after them.", "values": {"host_band_gap_eV": 1.92, "stable_charges": [0], "transition_levels": []}, "structure": {"cell": {"a": 3.943, "c": 5.578}, "sites": [["Al", "2g", 0, 0.5, 0.2581], ["As", "1a", 0, 0, 0], ["P", "1c", 0.5, 0.5, 0.5]], "relaxed_in": "r²SCAN", "starting_structure": "a calculated one, made by putting other elements into a structure from the Materials Project or the Crystallography Open Database and relaxing it with the learned potential PET-OMat"}, "ground_state": {"method": "r²SCAN", "program": "our DFT code", "energy_above_hull_meV_per_atom": 7, "magnetic_order": "none"}, "notes_on_the_results": {"notes": ["The defect is neutral at every Fermi level, with no level found in the gap. No positive state was found to be stable in the gap. No negative state was found to be stable in the gap.", "Counting from the valence-band top, the study from r²SCAN's energies, in the same gap, has no level in the gap.", "At a charge of 0, it has 4 Al at 2.45 Å, where P had 4 Al at 2.39 Å.", "Another form of this crystal is 3 meV per atom lower, so this one may be unstable to a distortion that this supercell can't hold."], "on_the_method": {"known_error": "This sort of defect wasn't checked systematically, but donors' levels deeper than 0.1 eV were 0.3 eV from measured ones on average, and anion vacancies' 0.5 eV."}}, "run_times": {"this_property": ["Our DFT code, r²SCAN single point (4 atoms, 96 k-points): 5 s on 4 vCPUs (AMD EPYC).", "Our DFT code, HSE06 single point (4 atoms, 108 k-points): 10 s on 16 vCPUs (AMD EPYC).", "Our DFT code, r²SCAN single point with band energies (4 atoms, 216 k-points, bands at 4 k-points): 6 s on 4 vCPUs (AMD EPYC).", "Our DFT code, r²SCAN DFPT Γ-point phonons, permittivity and Born charges with their ground state (4 atoms, 245 k-points, 700-point k-mesh for the density and further k-points of its own for the field's response): 57 s on 4 vCPUs (AMD EPYC).", "pydefect, finite-size charge corrections, 14 runs: 2 s each on 4 vCPUs (AMD EPYC), summing to 28 s.", "Its runs, timed or not, include those on the perfect crystal, and the semilocal search for the defect's structures."]}}